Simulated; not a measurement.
{"material": "Ruddlesden–Popper Sr₃Ti₂O₇ with 2 Pb for Sr in 2 formula units, in the lowest arrangement found, stress-free", "wanted": "its permittivity, soft modes and gap, as a capacitor's dielectric", "series": ["Ruddlesden–Popper Sr₃Ti₂O₇ with 2 M for Sr in 2 formula units, in the lowest arrangement found, stress-free: M changes", "Ruddlesden–Popper Sr₃Ti₂O₇ with n times 1 Pb for Sr, in the lowest arrangement found, stress-free: the share changes"], "method": "Plane-wave PAW DFT in VASP 6.6.1 (a patched build, r10), at 0 K and without spin, in a neutral periodic cell, Sr₄Pb₂Ti₄O₁₄. It has a cutoff of 600 eV, mostly the GW potentials, a correction for Pulay stress, and 16 k-points, moved a quarter of a step off Γ. The learned potential PET-MAD relaxed all 6 distinct arrangements of the added and missing atoms. It then searched for distortions from 190 shaken starts, and PBEsol relaxed its lowest 6 minima and went on from the lowest. The arrangements had two searches, of which the second and longer favoured symmetric ones, and replaced the first only if PBEsol put it 3 meV per formula unit lower. As the cell repeats, its added Pb atoms form endless rows of sites under 4 Å apart. Each functional relaxed the atoms and the lattice itself, and went on downhill wherever a vibration at Γ was unstable, alone or with a strain, whose stiffness was taken from the learned potential. So only distortions with this cell's period were tried. PBEsol then relaxed the cell again from forms in which some or all of its oppositely polarised chains of octahedra were made parallel. None ended in another form of this phase that was clearly lower. Force constants are by central differences: along all 69 directions in PBEsol, and along the soft and polar ones (15 in r²SCAN+rVV10 and 16 in the LDA) in the others, with PBEsol's between the rest. Optical permittivities and Born charges are by perturbation theory, which VASP doesn't have for meta-GGAs. So each permittivity that is labelled r²SCAN+rVV10 has that functional's structure and forces, but PBEsol's optical part and Born charges on that structure. For fields of 1 MV/cm, the atoms are relaxed at fixed strain under the field's forces on their zero-field Born charges, with the symmetry that the field leaves. Gaps are on a finer mesh through Γ. A hybrid's is for the r²SCAN+rVV10 structure, as PBEsol's gap there plus the hybrid's change from it on a coarse mesh. The dielectric-dependent hybrid is PBE0 with its share of exact exchange set to 1 over PBEsol's mean optical permittivity there.", "definitions": "Permittivities are relative and at fixed strain, for one domain with classical ions at 0 K, and have no part from moving walls, hopping defects or carriers. a, b and c are the conventional axes of the ideal Ruddlesden–Popper structure, as this cell deforms them. Where it shears them, values along a, b and c are along the three perpendicular directions that lie nearest to them. A mean is a third of the trace. A numerical range is for every force constant being 0.1 eV/Å² stiffer or softer, and a permittivity is given as over a value where a direction that carries a dipole is too flat to resolve. The permittivity between two fields is the change in electric displacement over the change in field, each applied to the relaxed cell. An axis's soft mode is the lowest transverse vibration that gives at least a tenth of the ions' permittivity along it, or else the one that gives most. Where several give about a tenth, a slight change in the forces can change which that is. A negative frequency is an imaginary one. A polar distortion is one that allows a polarisation which the ions on their ideal sites wouldn't, and may be only a dopant's off-centring. Shifts are from the nearest ideal sites, less the anions' mean shift. Their polarisation has no part from the electrons, and includes that of the atoms that move around a dopant or vacancy, which isn't ferroelectricity. Space groups hold within 0.012 Å, and coordinations are Hoppe's effective ones. A cell's framework is the bonds of the cations on Ti's sites, up to 1.3 times each one's mean length. The cell counts as its phase while it keeps most of the ideal framework's bonds, gains few others, and keeps roughly its shape, so it may be tilted, distorted, or rebuilt around a dopant.", "known_errors": ["Against measurements, where the first method is judged by marks that were set beforehand. In these checks alone, a cell with any polar distortion counts as having a 1/ε of 0, since none of the measured crystals is ferroelectric.", "1/ε of titanates and KTaO₃ at room temperature, in r²SCAN+rVV10, PBEsol and the LDA: 5 values are off by a mean 46%, 61% and 32%, or with signs −43%, −61% and −12% (mark 20%). That misses. Scored again afterwards, with each polar cell's own permittivity: 5 values are off by a mean 36%, 42% and 32%, or with signs −33%, −41% and −12%.", "1/ε of rutile, titanates and BaZrO₃ under 50 K, in r²SCAN+rVV10, PBEsol and the LDA: 6 values are off by a mean 32%, 49% and 31%, or with signs −27%, −49% and −2.7% (mark 20%). That misses.", "1/ε between undoped oxides or their axes, in r²SCAN+rVV10, PBEsol and the LDA: 20 changes are off by 23%, 24% and 26% of their mean size (mark 50%); the sign is right in 20, 20 and 20 of 20 (mark 80%). That passes. Scored again afterwards, with each polar cell's own permittivity: 20 changes are off by 24%, 26% and 26% of their mean size; the sign is right in 20, 19 and 20 of 20.", "1/ε with doping or alloying, in rutile, perovskites and MgO, where Al in rutile has only a sign, in r²SCAN+rVV10, PBEsol and the LDA: 7 changes are off by 132%, 122% and 136% of their mean size (mark 50%); the sign is right in 8, 5 and 7 of 10 (mark 80%). That misses. Scored again afterwards, with each polar cell's own permittivity: 7 changes are off by 62%, 72% and 63% of their mean size; the sign is right in 8, 6 and 7 of 10.", "Whether a crystal, alloy or strained film is ferroelectric when cold, in r²SCAN+rVV10, PBEsol and the LDA: it's right in 17, 15 and 17 of 19 (mark 80%). That passes.", "SrTiO₃'s permittivity between ±1 MV/cm at room temperature, from a fit that is probably extrapolated, and which of two directions in rutile a field lowers more, in r²SCAN+rVV10, PBEsol and the LDA: 1 value is off by 39%, 54% and 17%, or with signs 39%, 54% and 17% (mark 30%); the sign is right in 1, 1 and 1 of 1 (mark 100%). That misses.", "Undoped oxides' soft modes at room temperature, in r²SCAN+rVV10, PBEsol and the LDA: 11 values are off by a mean 17%, 27% and 15%, or with signs −14%, −27% and −9% (mark 15%). That misses.", "Undoped oxides' lattice constants at room temperature, in r²SCAN+rVV10, PBEsol and the LDA: 12 values are off by a mean 0.2%, 0.3% and 1.2%, or with signs −0.2%, −0.3% and −1.2% (mark 0.5%). That passes.", "Undoped oxides' optical permittivity, which for the first method is PBEsol's on its structure, in r²SCAN+rVV10, PBEsol and the LDA: 7 values are off by a mean 15%, 16% and 15%, or with signs 15%, 16% and 15% (mark 10%). That misses.", "Undoped oxides' gaps, mostly optical ones, in HSE06, the dielectric-dependent hybrid, r²SCAN+rVV10, PBEsol and the LDA: 18 values are off by a mean 8%, 6%, 29%, 42% and 40%, or with signs −2.6%, 3.0%, −29%, −42% and −40% (mark 10%); 11 changes are off by 38%, 20%, 38%, 48% and 43% of their mean size (mark 50%); the sign is right in 10, 11, 10, 9 and 10 of 11 (mark 80%). That passes.", "A ferroelectric cell's permittivity is that of one frozen domain. So a dopant or strain that makes it more polar can lower it here, and yet raise it at room temperature, by bringing the Curie point nearer. No such permittivity has a check against measurements.", "A finer k-mesh moved a soft mode's force constant by up to 0.1 eV/Å² in rutile, anatase and SrTiO₃, which is about 3% of a permittivity of 100, and 30% of one of 1,000. Equivalent axes can differ by as much. Four cases were repeated whole on finer meshes, which moved their gaps by under 1%.", "In the first 63 repeats in Quantum ESPRESSO, with other potentials, PBEsol's 1/ε differed by a median 3%. Soft crystals differed more: KTaO₃'s permittivity was about 330 here and 2,500 there, and BaO's 109 and 75.", "A doped cell is one arrangement, and not an average over them. So the arrangement, and the cell's shape, can decide the sign of a change, and of a trend with the share.", "The learned potential slightly favours polar forms. Of the first 135 cells that were searched again from another seed, two ended lower, by 1 and 4 meV per formula unit. "], "static_permittivity_along_a_b_c": {"r²SCAN+rVV10": [51.2, 144, 64.0], "PBEsol": [59.2, 192, 66.2], "LDA": [65.0, 137, 59.7]}, "mean_static_permittivity": {"r²SCAN+rVV10": 86.4, "PBEsol": 106, "LDA": 87.3}, "principal_static_permittivities": {"r²SCAN+rVV10": [50.5, 61.2, 148], "PBEsol": [58.1, 63.4, 196], "LDA": [57.1, 64.1, 141]}, "optical_permittivity_along_a_b_c": {"PBEsol on the r²SCAN+rVV10 structure": [6.2, 6.42, 6.11], "PBEsol": [6.22, 6.42, 6.11], "LDA": [6.36, 6.5, 6.17]}, "along b (the most polarisable axis in PBEsol)": {"static_permittivity's_numerical_range": {"r²SCAN+rVV10": [135, 154], "PBEsol": [176, 212], "LDA": [129, 147]}, "permittivity_between_fields_of_±1_MV_per_cm": {"r²SCAN+rVV10": 120, "PBEsol": 140, "LDA": 118}, "polarisation_gained_in_each_field_uC_per_cm2": {"r²SCAN+rVV10": [10.58, 10.58], "PBEsol": [12.35, 12.35], "LDA": [10.39, 10.39]}, "energy_stored_in_each_field_J_per_cm3": {"r²SCAN+rVV10": [4.84, 4.84], "PBEsol": [5.34, 5.34], "LDA": [4.84, 4.84]}}, "soft_mode_along_a_b_c_per_cm": {"r²SCAN+rVV10": [147, 117, 72], "PBEsol": [134, 100, 67], "LDA": [141, 116, 68]}, "its_share_of_the_ions'_permittivity": {"r²SCAN+rVV10": [0.41, 0.63, 0.25], "PBEsol": [0.45, 0.72, 0.16], "LDA": [0.47, 0.75, 0.14]}, "the_cell's_lowest_and_highest_optical_vibration_per_cm": {"PBEsol": [56, 803]}, "gap_eV": {"r²SCAN+rVV10": 2.04, "PBEsol": 1.68, "LDA": 1.51, "HSE06": 2.88, "dielectric-dependent hybrid": 2.92}, "dielectric-dependent_hybrid's_share_of_exact_exchange": 0.16, "space_group": {"r²SCAN+rVV10": "P-1", "PBEsol": "P-1", "LDA": "P-1"}, "a_b_c_A": {"r²SCAN+rVV10": [3.923, 3.885, 20.496], "PBEsol": [3.917, 3.881, 20.447], "LDA": [3.872, 3.848, 20.245]}, "angles_deg": {"r²SCAN+rVV10": [90.3, 87.8, 90.1], "PBEsol": [90.3, 88.1, 90.2], "LDA": [90.4, 88.1, 90.2]}, "volume_per_formula_unit_A3": {"r²SCAN+rVV10": 156.07, "PBEsol": 155.32, "LDA": 150.73}, "mean_polar_shift_of_Ti_along_a_b_c_A": {"r²SCAN+rVV10": [0.0, 0.0, 0.0], "PBEsol": [0.0, 0.0, 0.0], "LDA": [0.0, 0.0, 0.0]}, "mean_angle_at_the_anions_that_join_octahedra_deg": {"r²SCAN+rVV10": 172.4, "PBEsol": 171.9, "LDA": 172.1}, "what_explains_them_in_r²SCAN+rVV10": {"by_element": {"Sr": {"mean_bond_A": 2.703, "shortest_bond_A": 2.53, "coordination": 10.0, "largest_shift_A": 0.05, "mean_PBEsol_born_charge_along_a_b_c_e": [2.55, 2.53, 2.65]}, "Pb": {"mean_bond_A": 2.546, "shortest_bond_A": 2.358, "coordination": 6.1, "largest_shift_A": 0.17, "mean_PBEsol_born_charge_along_a_b_c_e": [3.19, 3.27, 3.66]}, "Ti": {"mean_bond_A": 1.951, "shortest_bond_A": 1.858, "coordination": 5.8, "largest_shift_A": 0.02, "mean_PBEsol_born_charge_along_a_b_c_e": [6.49, 7.05, 6.09]}, "O": {"largest_shift_A": 0.35, "mean_PBEsol_born_charge_along_a_b_c_e": [-3.04, -3.2, -3.02]}}, "framework's_bonds": {"ideal": 24, "lost": 0, "new": 0}, "valence_edge": {"over_the_mean_potential_at_the_oxygen_cores_eV": 122.77, "elements'_shares": {"O": 0.68, "Pb": 0.28}}, "conduction_edge": {"over_the_mean_potential_at_the_oxygen_cores_eV": 124.81, "elements'_shares": {"Ti": 0.9, "O": 0.08}}}, "changes": {"from": "Ruddlesden–Popper Sr₃Ti₂O₇, stress-free", "1000 over the mean static permittivity": {"r²SCAN+rVV10": 1.7, "PBEsol": 2.3, "LDA": 0.3, "methods_agree_on_the_sign": "too close to tell"}, "the permittivity between fields of ±1 MV/cm along the most polarisable axis": {"r²SCAN+rVV10": 7.0, "PBEsol": 4.0, "LDA": 12.0, "methods_agree_on_the_sign": "yes"}, "the gap, in eV": {"r²SCAN+rVV10": -0.31, "PBEsol": -0.24, "LDA": -0.4, "HSE06": -0.59, "dielectric-dependent hybrid": -0.69, "methods_agree_on_the_sign": "yes"}}, "r²SCAN+rVV10_structure": {"cell_A": [[3.917, 3.88, 0.066], [3.927, -3.89, 0.087], [-2.157, -1.912, -10.279]], "fractional_positions": {"Sr": "0.1881 0.5078 0.3689; 0.9993 0.4995 0.9985; 0.3119 0.9922 0.6311; 0.5007 0.0005 0.0015", "Pb": "0.6718 0.9890 0.3790; 0.8282 0.5110 0.6210", "Ti": "0.4052 0.4989 0.8069; 0.0948 0.0011 0.1931; 0.9051 0.9999 0.8103; 0.5949 0.5001 0.1897", "O": "0.1567 0.2228 0.8087; 0.1393 0.7246 0.8213; 0.2639 0.5009 0.6137; 0.3433 0.2772 0.1913; 0.6452 0.2425 0.8010; 0.2361 0.9991 0.3863; 0.8023 0.9371 0.6200; 0.9910 0.0162 0.0001; 0.3607 0.7754 0.1787; 0.6327 0.7486 0.8149; 0.8673 0.7514 0.1851; 0.8548 0.2575 0.1990; 0.6977 0.5629 0.3800; 0.5090 0.4838 0.9999"}}, "run_times": ["a search with the learned potential PET-MAD (24 atoms): 126 s on 16 vCPUs (Intel Xeon).", "a search with the learned potential PET-MAD (24 atoms): 206 s on 32 vCPUs (AMD EPYC).", "PBEsol relaxation in VASP, 9 runs (24 atoms): 375 to 822 s each on 16 vCPUs (AMD EPYC, Intel Xeon).", "PBEsol forces on displaced atoms in VASP, 7 runs (24 atoms): 1,080 to 1,597 s each on 16 vCPUs (AMD EPYC).", "r²SCAN+rVV10 relaxation in VASP (24 atoms): 1,314 s on 16 vCPUs (AMD EPYC).", "PBEsol permittivity and Born charges by perturbation theory in VASP, 2 runs (24 atoms): 1,673 to 1,871 s each on 16 vCPUs (AMD EPYC).", "r²SCAN+rVV10 forces on displaced atoms in VASP, 6 runs (24 atoms): 709 to 1,185 s each on 16 vCPUs (AMD EPYC, Intel Xeon).", "r²SCAN+rVV10 relaxation under constant forces in VASP, 2 runs (24 atoms): 1,141 to 1,518 s each on 16 vCPUs (AMD EPYC).", "PBEsol relaxation under constant forces in VASP (24 atoms): 563 s on 16 vCPUs (Intel Xeon).", "LDA relaxation in VASP (24 atoms): 1,051 s on 16 vCPUs (AMD EPYC).", "LDA forces on displaced atoms in VASP, 3 runs (24 atoms): 304 to 1,183 s each on 16 vCPUs (AMD EPYC).", "LDA permittivity and Born charges by perturbation theory in VASP (24 atoms): 3,180 s on 16 vCPUs (AMD EPYC).", "LDA relaxation under constant forces in VASP (24 atoms): 424 s on 16 vCPUs (AMD EPYC).", "r²SCAN+rVV10 levels on a fine mesh in VASP (24 atoms): 419 s on 16 vCPUs (AMD EPYC).", "PBEsol levels on a fine mesh in VASP, 2 runs (24 atoms): 136 to 261 s each on 16 vCPUs (AMD EPYC).", "LDA levels on a fine mesh in VASP (24 atoms): 156 s on 16 vCPUs (Intel Xeon).", "HSE06 single point in VASP (24 atoms): 777 s on 32 vCPUs (Intel Xeon).", "dielectric-dependent hybrid single point in VASP (24 atoms): 613 s on 32 vCPUs (AMD EPYC)."]}